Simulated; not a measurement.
{"formula": "HfCoSb", "space_group": "F-43m", "property": "Bader charges", "method": {"name": "r²SCAN, with Bader's analysis of the density", "program": "our DFT code", "known_error": "In our tests on over 100 crystals, our DFT code's and VASP's mean charges of an element differed by 0.01 e in the median, and by about 0.3 e at most, in perchlorates, where our DFT code's match a calculation with all the electrons."}, "notes": ["A Bader charge is not an oxidation state: in a salt it's usually smaller, and in an alloy it also counts how the atoms share the space.", "Our own script averages the atoms' charges, and gives any maximum of the density on a bond between two like atoms of a non-metal or metalloid to those atoms.", "The values leave out spin–orbit coupling.", "The remaining notes are on the crystal's structure and ground state.", "The gap in r²SCAN is typically 20 to 30% too narrow, by our tests."], "structure": {"cell": {"a": 6.028}, "sites": [["Hf", "4a", 0, 0, 0], ["Co", "4c", 0.25, 0.25, 0.25], ["Sb", "4b", 0.5, 0.5, 0.5]], "relaxed_in": "r²SCAN", "starting_structure": "a calculated one from the Open Quantum Materials Database"}, "values": {"mean_charges_e": {"Hf": 1.56, "Co": -0.99, "Sb": -0.57}, "mean_basin_volumes_Å3": {"Hf": 14.5, "Co": 15.6, "Sb": 24.7}}, "ground_state": {"method": "r²SCAN", "program": "our DFT code", "energy_above_hull_meV_per_atom": 0, "magnetic_order": "none"}, "run_times": {"this_property": ["Our DFT code, r²SCAN single point with Bader charges (3 atoms, 9×9×9 k-mesh): 5 s on 4 vCPUs (AMD EPYC)."]}}